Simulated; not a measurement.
{"formula": "C12H15Cl2NO2S", "space_group": "Cc", "property": "spin–orbit splittings at the band edges", "method": {"name": "r²SCAN with spin–orbit coupling", "program": "dft", "known_error": "In our tests on 11 semiconductors with no atom heavier than tellurium, r²SCAN's split-off energies were typically 5% under the measured ones (in Carrier and Wei, arXiv:cond-mat/0403409), while its gaps are usually too narrow, and its spin splittings have had only one test against measurement (Sakano et al., arXiv:1205.3005)."}, "notes": ["The bands, and so the gap, were made self-consistent with spin–orbit coupling, with no atom moved.", "Coordinates of k are in the reciprocal axes of the conventional cell.", "The remaining notes are on the crystal's structure and ground state.", "In a crystal of molecules, the gap in r²SCAN+rVV10 was typically 35 to 45% narrower than by G₀W₀ in our tests."], "structure": {"cell": {"a": 17.308, "b": 10.327, "c": 8.165, "beta": 112.45}, "sites": [["C", "4a", 0, 0.0558, 0], ["C", "4a", 0.0233, 0.2337, 0.2254], ["C", "4a", 0.0802, 0.0954, 0.9768], ["C", "4a", 0.1052, 0.2692, 0.2061], ["C", "4a", 0.1426, 0.153, 0.148], ["C", "4a", 0.2077, 0.3142, 0.8427], ["C", "4a", 0.2136, 0.2214, 0.7253], ["C", "4a", 0.2794, 0.352, 0.9837], ["C", "4a", 0.2906, 0.1675, 0.7483], ["C", "4a", 0.3566, 0.2984, 1.0096], ["C", "4a", 0.3625, 0.2056, 0.8912], ["C", "4a", 0.4609, 0.3286, 0.5568], ["H", "4a", 0.0145, -0.0209, 0.1004], ["H", "4a", 0.0365, 0.1666, 0.3365], ["H", "4a", 0.0654, 0.1667, 0.8696], ["H", "4a", 0.092, 0.3465, 0.1069], ["H", "4a", 0.1083, 0.0123, 0.9372], ["H", "4a", 0.1489, 0.3093, 0.3313], ["H", "4a", 0.1603, 0.0787, 0.2516], ["H", "4a", 0.1475, 0.3564, 0.8227], ["H", "4a", 0.1578, 0.1918, 0.615], ["H", "4a", 0.2003, 0.1813, 0.1329], ["H", "4a", 0.4123, 0.3267, 0.1209], ["H", "4a", 0.4046, 0.3577, 0.5782], ["H", "4a", 0.4418, 0.2554, 0.4516], ["H", "4a", 0.4545, 0.4855, 0.3775], ["H", "4a", 0.4647, 0.0816, 0.6728], ["O", "4a", 0.0197, 0.2943, 0.583], ["O", "4a", 0.4508, -0.0036, 0.9551], ["N", "4a", 0.4886, 0.1485, 0.7712], ["S", "4a", 0.4621, 0.1334, 0.9367], ["Cl", "4a", 0.2718, 0.4672, 0.131], ["Cl", "4a", 0.2952, 0.055, 0.5957]], "relaxed_in": "r²SCAN+rVV10", "starting_structure": "a measured one from the Crystallography Open Database"}, "values": {"r²SCAN_gap_without_the_coupling_eV": 4.0, "r²SCAN_gap_with_the_coupling_eV": 4.0, "valence_top_at": "near k = (0.08, 0.37, 0.04)", "conduction_bottom_at": "Γ", "valence_spin_splitting_meV": 2, "conduction_spin_splitting_meV": 0, "conduction_spin_splitting_coefficient_α_eV_Å": "under 0.05"}, "ground_state": {"method": "r²SCAN+rVV10", "program": "dft", "energy_above_hull_meV_per_atom": 223, "magnetic_order": "none"}, "notes_on_the_results": {"notes": ["Without the coupling, neither edge is a threefold level that lies clear of the other bands, so no split-off energy is given.", "Spins at the valence edge: the band's two branches lie 2.4 meV apart. The edge lies 0.172 Å⁻¹ from the zone-boundary point k = (0.5, 0.5, 0), where time reversal makes them meet, and 9.5 meV higher than the band there. That is more than the splitting, so the edge has been moved by something else, and no linear coefficient describes it.", "Spins at the conduction edge: the band's two branches lie within 1 meV of each other. Near Γ they have no splitting that is linear in k, or one with a coefficient under 0.05 eV Å.", "The remaining notes are on the crystal's structure and ground state.", "Its volume ends 6% smaller than in the measured structure from which it began. The calculation leaves out thermal and zero-point expansion."]}, "run_times": {"this_property": ["r²SCAN single point, 2 runs (66 atoms): 12 s (24 k-points) and 17 s (60 k-points) on 16 vCPUs (AMD EPYC).", "r²SCAN single point with band energies, 3 runs (66 atoms, 24 k-points): from 18 s (bands at 28 k-points) to 20 s (bands at 23 k-points) on 16 vCPUs (AMD EPYC), summing to 58 s.", "r²SCAN+SOC single point with band energies (66 atoms, 24 k-points, with a search for the band edges over many further k-points): 1.8 min on 16 vCPUs (AMD EPYC).", "Together these used 53 vCPU-minutes."]}}